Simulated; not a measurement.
{"title": "Later ligand exchange, on hydroxylated monoclinic HfO₂(-111), with 2.3 terminal OH and 2.3 bridging OH per nm²: first Hf(NEtMe)₄ binds at O–H and loses NEtMe as HNEtMe; then the grafted group loses NEtMe as HNEtMe to another O–H; and in this step the grafted group loses NEtMe as HNEtMe to another O–H", "sort": "later ligand exchange", "process": "Steps of this sort occur in a precursor's half-cycle of atomic layer deposition. These molecules and this surface are one of many combinations that were calculated for comparison, and need not be a working process.", "equation": "O–H* + (O)₂Hf(NEtMe)₂* → (O)₃Hf(NEtMe)* + HNEtMe", "notation": "A star marks what is bound to the surface. The atoms before a grafted atom count the surface's hydrogens that its ligands have taken, and it may be bonded to more. NEtMe is ethylmethylamido.", "surface": "hydroxylated monoclinic HfO₂(-111), with 2.3 terminal OH and 2.3 bridging OH per nm², carrying the product of O–H* + Hf(NEtMe)₄ → O–Hf(NEtMe)₃* + HNEtMe, and then of O–H* + O–Hf(NEtMe)₃* → (O)₂Hf(NEtMe)₂* + HNEtMe. Its Hf atom is bonded to three O of the face's own", "molecules": ["Hf(NEtMe)₄, tetrakis(ethylmethylamido)hafnium (TEMAH)", "HNEtMe, ethylmethylamine"], "series": [{"series": "on several surfaces: first Hf(NEtMe)₄ binds at X–H and loses NEtMe as HNEtMe; then the grafted group loses NEtMe as HNEtMe to another X–H; and in this step the grafted group loses NEtMe as HNEtMe to another X–H", "what_changes": "the surface", "here": "hydroxylated monoclinic HfO₂(-111), with 2.3 terminal OH and 2.3 bridging OH per nm²"}, {"series": "on hydroxylated monoclinic HfO₂(-111), with 2.3 terminal OH and 2.3 bridging OH per nm²: first HfL₄ binds at O–H and loses L as HL; then the grafted group loses L as HL to another O–H; and in this step the grafted group loses L as HL to another O–H", "what_changes": "the ligand L", "here": "NEtMe"}, {"series": "on hydroxylated monoclinic HfO₂(-111), with 2.3 terminal OH and 2.3 bridging OH per nm²: Hf(NEtMe)₄ loses one NEtMe after another, the first as it arrives from the gas", "what_changes": "the number of ligands already lost", "here": 2}], "method": {"slab": "The slab was cut from the bulk crystal, with 3 trilayers, of which the lowest is held. Water was split on it, at places that were sought with the learned potential PET-MAD and ranked in r²SCAN+rVV10. Its back has the same ending, which is held too. The cell has r²SCAN+rVV10's own lattice constants. A terminal OH can lean over to bridge two Hf at almost no change of energy, so an adsorbate can move it. On the like face of ZrO₂ every OH is bridging. For this record DFT relaxed all but the 45 held atoms of the slab's 149 (Hf₃₇C₆H₂₆N₂O₇₈), in a periodic cell of 11.87 by 12.09 Å at 114° (1.31 nm²) that is 27.5 Å high.", "dft": "Plane-wave PAW DFT in our DFT code, with a cutoff of 540 eV (around which the plane waves fade out), the Γ point alone, Gaussian smearing of 0.01 eV and a dipole correction. Each gas is one molecule in a box, at the same cutoff. Structures were converged on r²SCAN+rVV10's own forces, to 0.03 eV/Å unless a doubt says otherwise, by our optimiser, in which a learned potential only chooses the next point. Each energy is then a single point with a search for lower electronic states, magnetic ones included. The values in HSE06-D3(BJ), rev-vdW-DF2, RPBE and ωB97M-V are such single points on r²SCAN+rVV10's structures, and not those methods' own minima or saddles. RPBE has no dispersion term, so can put a state that dispersion binds, as it does a large adsorbed molecule, far too high.", "search": "Paths were searched with the potential PET-MAD (PET-MAD-S 1.6, learned from r²SCAN without spin), with D3(BJ) added. From 6 choices of reacting atoms it relaxed 219 poses with the bonds half made, tried to climb from 32 of them to saddles, and drove the bonds from 20 other starts, and found 38 paths, repeats included. The choices were of these sorts: with the proton of an OH bonded to two Hf, the Hf keeping the bonds that it has; with the proton of an OH bonded to one Hf, the Hf keeping the bonds that it has. A second learned potential made 181 further searches for saddles. The path that is given began as the second potential's proposal. 8 of the lowest paths were then tried in DFT. The record gives one that runs downhill from the gas if there is one, and otherwise the lowest, preferring those without side reactions. Each saddle has a negative curvature in DFT, and was followed down on both sides. A lower path, or another reaction altogether, may exist.", "zero_point_terms": "They are harmonic, from the vibrations of 20 atoms at and around the reacting bonds, with all the others held. Each is for r²SCAN+rVV10's own states, and needn't suit a method whose value is between others."}, "known_errors": ["This sort of step missed our check against measurements. Against 4 measured apparent activation energies, of silanes with silica's OH and of water with Al–CH₃, with zero-point terms added, r²SCAN+rVV10 was off by 0.27 eV on average (31% of their mean size), and too low in 2. On the same structures the error was 0.26 eV (30%) in HSE06-D3(BJ), 0.28 eV (33%) in rev-vdW-DF2, 0.48 eV (56%) in RPBE. Of 5 differences over 0.3 eV between those cases, r²SCAN+rVV10 had the right sign in 3, and was off by 0.45 eV (55%) on average. One reference was measured in supercritical CO₂, and one is our slope through two measured rates. No barrier of a metal precursor, or on a nitride, was checked. As a rough test of energies, one molecule's ligand exchanges in r²SCAN+rVV10 released this share of a whole cycle's measured heat, which includes the film's condensation: 72% for Al₂O₃.", "In 97 random steps of this kind, searched with one potential, a second search with twice the tries found a path more than 0.1 eV lower, or one with no barrier, in 16, where barriers averaged 0.9 eV. Three slower ones hadn't ended, and neither search can find a mechanism that wasn't among its routes.", "On our structures, mostly of non-metals, VASP's single points repeated 133 of r²SCAN+rVV10's barriers to 0.008 eV on average (1% of their mean size), and 159 reaction energies to 0.012 eV (1%). A finer k-mesh moved such values by under 0.01 eV on average (under 1%), and by 0.17 eV at most.", "Energies are electronic ones, extrapolated to no smearing, with no zero-point, thermal or entropy terms and no spin–orbit coupling. They hold for this slab and coverage, and the slab's size wasn't varied for this case."], "doubts": ["Some of these results are doubtful; see the notes after them."], "reacting_bonds": {"site_and_mechanism": "with the proton of an OH bonded to one Hf, the Hf keeping the bonds that it has", "bonds_to_form": ["H124–N140"], "bonds_to_break": ["O122–H124"], "bonds_free_to_break_or_stay": ["Hf125–N140"]}, "outcome": "One saddle was found on the path. The path's largest rise is from the surface before the step to the products apart.", "values": [{"quantity": "barrier"}, {"quantity": "reverse barrier"}, {"quantity": "largest rise", "definition": "Each method's own largest rise from one state to a later one, between the reactants and the products, among the states that it calculated. In r²SCAN+rVV10 it's from the surface before the step to the products apart.", "eV": {"r²SCAN+rVV10": 2.48, "HSE06-D3(BJ)": 2.59, "rev-vdW-DF2": 2.25, "RPBE": 1.28, "ωB97M-V": 2.65}, "agreement": "The slab's 4 methods with dispersion span 0.40 eV, or 16% of r²SCAN+rVV10's value.", "zero_point_term_to_add_eV": {"r²SCAN+rVV10": 0.02}}, {"quantity": "reaction energy", "definition": "The energy of the products apart less that of the surface before the step. It's negative where the step releases energy. The surface after was relaxed from this path's end, and may not be in its lowest form.", "eV": {"r²SCAN+rVV10": 2.48, "HSE06-D3(BJ)": 2.59, "rev-vdW-DF2": 2.25, "RPBE": 1.28, "ωB97M-V": 2.65}, "agreement": "The slab's 4 methods with dispersion agree on the sign, and span 0.40 eV, or 16% of r²SCAN+rVV10's value. RPBE, without dispersion, has the same sign as r²SCAN+rVV10.", "zero_point_term_to_add_eV": {"r²SCAN+rVV10": 0.02}}, {"quantity": "reaction energy to the lowest product found", "definition": "The same equation's energy, to the lowest product of a separate search over sites and conformers, which a learned potential proposed and DFT relaxed. No path to that product was calculated. This case's series take this value. Its route or site, before it relaxed: with the proton of an OH bonded to two Hf, the Hf keeping the bonds that it has.", "eV": {"r²SCAN+rVV10": 1.68, "HSE06-D3(BJ)": 1.74, "rev-vdW-DF2": 1.41, "RPBE": -0.06, "ωB97M-V": 1.85}, "agreement": "The slab's 4 methods with dispersion agree on the sign, and span 0.44 eV, or 26% of r²SCAN+rVV10's value. RPBE, without dispersion, has the opposite sign to r²SCAN+rVV10."}, {"quantity": "reaction energy before anything leaves", "definition": "The energy of the path's end less that of the surface before the step.", "eV": {"r²SCAN+rVV10": 0.71, "HSE06-D3(BJ)": 0.76, "rev-vdW-DF2": 0.63, "RPBE": 0.33, "ωB97M-V": 0.76}, "agreement": "The slab's 4 methods with dispersion agree on the sign, and span 0.13 eV, or 18% of r²SCAN+rVV10's value. RPBE, without dispersion, has the same sign as r²SCAN+rVV10.", "zero_point_term_to_add_eV": {"r²SCAN+rVV10": 0.1}}, {"quantity": "desorption energy of what leaves", "definition": "The energy of the products apart less that of the path's end. It includes the surface's relaxation afterwards, and no barrier to it was searched for.", "eV": {"r²SCAN+rVV10": 1.77, "HSE06-D3(BJ)": 1.84, "rev-vdW-DF2": 1.62, "RPBE": 0.95, "ωB97M-V": 1.89}, "agreement": "The slab's 4 methods with dispersion agree on the sign, and span 0.27 eV, or 15% of r²SCAN+rVV10's value. RPBE, without dispersion, has the same sign as r²SCAN+rVV10.", "zero_point_term_to_add_eV": {"r²SCAN+rVV10": -0.08}}], "states": {"about": "All of these are r²SCAN+rVV10's, unless a key names another method. An atom's number is its place in the cell, and a bonded neighbour is any atom within about 1.3 times the sum of the covalent radii, which at a saddle can be a mere contact. Energies count from the surface before the step, with any arriving gas far away. An imaginary wavenumber is from DFT's curvature along a direction that the optimiser's model gave, so its size is a lower limit. A slab's gap and edges are those of the whole thin slab at its k-points, surface states and underside included, so they aren't the material's own. Where a molecule has no bound empty level, its LUMO is a state of its box. The dipole is the whole cell's, and is positive where its positive end is on top.", "in_order": [{"state": "the surface before the step", "is": "a minimum", "energy_eV": 0.0, "lengths_Å": {"H124–N140": 5.64, "O122–H124": 0.96, "Hf125–N140": 2.03}, "bonded_neighbours_Å": {"O122": "H124 0.96, Hf99 2.04", "H124": "O122 0.96", "Hf125": "O120 1.90, O115 2.07, O112 2.29, N140 2.03, N128 2.23", "N140": "C139 1.45, C141 1.45, Hf125 2.03"}, "bader_charges_e": {"O122": -1.25, "H124": 0.57, "Hf125": 2.52, "N140": -1.28}, "gap_eV": {"r²SCAN+rVV10": 3.33, "HSE06-D3(BJ)": 4.32}, "band_edges_from_the_vacuum_eV": {"r²SCAN+rVV10": {"highest_filled": -5.21, "lowest_empty": -1.88}, "HSE06-D3(BJ)": {"highest_filled": -5.82, "lowest_empty": -1.5}}, "dipole_e_Å": 0.27}, {"state": "the path's start", "is": "a minimum", "energy_eV": 0.05, "lengths_Å": {"H124–N140": 3.38, "O122–H124": 0.96, "Hf125–N140": 2.04}, "other_bonds_since_the_reactants": "Hf108–O122 and O122–Hf125 formed, and Hf99–O122 and O112–Hf125 parted"}, {"state": "the saddle", "is": "a saddle", "energy_eV": 1.18, "lengths_Å": {"H124–N140": 1.31, "O122–H124": 1.23, "Hf125–N140": 2.2}, "angles_deg": {"O122–H124–N140": 149, "Hf125–N140–H124": 71}, "imaginary_wavenumber_per_cm": 1202, "bonded_neighbours_Å": {"O122": "H124 1.23, Hf108 2.03, Hf125 2.19", "H124": "O122 1.23, N140 1.31, Hf125 2.16", "Hf125": "O120 1.88, O115 1.95, O122 2.19, H124 2.16, N140 2.20, N128 2.28", "N140": "H124 1.31, C141 1.46, C139 1.46, Hf125 2.20"}, "bader_charges_e": {"O122": -1.31, "H124": 0.55, "Hf125": 2.56, "N140": -1.26}, "gap_eV": {"r²SCAN+rVV10": 3.99, "HSE06-D3(BJ)": 5.0}, "dipole_e_Å": 0.64, "other_bonds_since_the_reactants": "Hf108–O122 and O122–Hf125 formed, and Hf99–O122 and O112–Hf125 parted"}, {"state": "the path's end", "is": "a minimum", "energy_eV": 0.71, "lengths_Å": {"H124–N140": 1.02, "O122–H124": 2.25, "Hf125–N140": 2.35}, "bonded_neighbours_Å": {"O122": "Hf125 1.98, Hf108 2.04", "H124": "N140 1.02", "Hf125": "O120 1.90, O115 1.94, O122 1.98, N140 2.35, N128 2.42", "N140": "H124 1.02, C141 1.47, C139 1.49, Hf125 2.35"}, "bader_charges_e": {"O122": -1.29, "H124": 0.41, "Hf125": 2.55, "N140": -1.14}, "gap_eV": {"r²SCAN+rVV10": 3.73, "HSE06-D3(BJ)": 4.49}, "dipole_e_Å": 1.13, "other_bonds_since_the_reactants": "Hf108–O122 and O122–Hf125 formed, and Hf99–O122 and O112–Hf125 parted"}, {"state": "the surface after the step", "is": "a minimum", "bonded_neighbours_Å": {"O122": "Hf125 1.94, Hf108 2.07", "Hf125": "O120 1.88, O115 1.93, O122 1.94, N128 2.39, C127 2.70, C129 2.84"}, "bader_charges_e": {"O122": -1.27, "Hf125": 2.48}, "gap_eV": {"r²SCAN+rVV10": 3.5, "HSE06-D3(BJ)": 4.26}, "band_edges_from_the_vacuum_eV": {"r²SCAN+rVV10": {"highest_filled": -5.48, "lowest_empty": -1.98}, "HSE06-D3(BJ)": {"highest_filled": -6.06, "lowest_empty": -1.8}}, "dipole_e_Å": 0.61, "other_bonds_since_the_reactants": "Hf108–O122 and O122–Hf125 formed, and Hf99–O122 and O112–Hf125 parted"}, {"state": "the leaving gas", "is": "a molecule of C₃H₉N", "lengths_Å": {"H124–N140": 1.01}, "bonded_neighbours_Å": {"H124": "N140 1.01", "N140": "H124 1.01, C141 1.45, C139 1.45"}, "bader_charges_e": {"H124": 0.33, "N140": -1.03}, "homo_lumo_gap_eV": {"r²SCAN+rVV10": 5.15, "HSE06-D3(BJ)": 5.6}}]}, "structures": {"about": "Positions in Å of the reacting groups and the atoms that hold them, with the vacuum along +z. The slab is periodic in its plane, so two bonded atoms may be printed a cell apart. The minima and saddles are r²SCAN+rVV10's.", "the path's start": "Hf108 5.05 7.18 15.24; O115 6.89 6.25 16.05; O120 7.97 9.18 16.75; O122 5.39 7.63 17.30; H124 4.86 8.36 17.65; Hf125 7.61 7.47 17.49; N128 9.93 7.01 17.35; C138 6.58 5.15 19.34; C139 6.96 6.30 20.26; N140 7.51 7.42 19.53; C141 7.86 8.52 20.40; H142 6.21 4.30 19.90; H143 7.44 4.79 18.76; H144 5.80 5.45 18.63; H145 7.69 5.94 21.01; H146 6.08 6.61 20.84; H147 8.63 8.24 21.13; H148 6.99 8.88 20.97; H149 8.25 9.36 19.82", "the saddle": "Hf108 5.03 7.21 15.33; O115 6.98 6.28 16.01; O120 7.94 9.18 16.74; O122 5.35 7.60 17.30; H124 5.65 7.58 18.49; Hf125 7.53 7.48 17.44; N128 9.77 7.00 17.42; C138 6.17 5.05 19.27; C139 6.37 6.26 20.18; N140 6.58 7.48 19.41; C141 6.68 8.67 20.26; H142 5.99 4.15 19.86; H143 7.05 4.86 18.65; H144 5.32 5.20 18.60; H145 7.22 6.09 20.85; H146 5.49 6.38 20.83; H147 7.54 8.61 20.94; H148 5.78 8.79 20.88; H149 6.79 9.56 19.65", "the path's end": "Hf108 5.03 7.21 15.33; O115 6.98 6.27 16.00; O120 7.93 9.20 16.74; O122 5.41 7.65 17.29; H124 5.88 7.49 19.48; Hf125 7.38 7.52 17.43; N128 9.75 7.01 17.42; C138 6.11 4.86 19.03; C139 6.70 5.74 20.12; N140 6.83 7.15 19.68; C141 7.44 7.99 20.72; H142 5.97 3.84 19.41; H143 6.76 4.79 18.15; H144 5.14 5.24 18.69; H145 7.69 5.39 20.40; H146 6.07 5.71 21.02; H147 8.46 7.66 20.90; H148 6.88 7.94 21.66; H149 7.47 9.03 20.38"}, "notes_on_the_results": {"doubts": ["This path's product lies 0.8 eV above the lowest that was found in r²SCAN+rVV10, so the rise to it is this path's alone, and the step's may be far lower."]}, "run_times": ["search for the lowest product with the learned potential PET-MAD and D3(BJ), 3 runs (149 to 175 atoms): 513 to 1,276 s each on 16 vCPUs (AMD EPYC).", "first guesses at the step's saddles with the learned potential PET-MAD and D3(BJ), 3 runs (149 to 175 atoms): 716 to 853 s each on 16 vCPUs (Intel Xeon).", "relaxations with a learned potential, and not DFT, 3 runs (136 to 162 atoms): 25 to 66 s each on one shared H100.", "checks of the proposed structures with the learned potential PET-MAD and D3(BJ), 4 runs (149 to 175 atoms): 88 to 473 s each on 8 vCPUs (AMD EPYC, Intel Xeon).", "r²SCAN+rVV10 relaxation in our DFT code, with the learned potential PET-MAD choosing the steps, 16 runs (126 to 162 atoms): 44 to 183 s each on 16 vCPUs (AMD EPYC).", "r²SCAN+rVV10 single point in our DFT code, with a search for lower electronic states, 21 runs (126 to 162 atoms): 99 to 449 s each on 16 vCPUs (AMD EPYC, Intel Xeon).", "r²SCAN+rVV10 relaxation of a molecule in our DFT code, with the learned potential PET-MAD choosing the steps (49 atoms): 60 s on 16 vCPUs (AMD EPYC).", "r²SCAN+rVV10 single point of a molecule in our DFT code, with a search for lower electronic states (49 atoms): 68 s on 16 vCPUs (AMD EPYC).", "search for the step's paths with the learned potential PET-MAD and D3(BJ) (149 atoms): 8,276 s on 16 vCPUs (AMD EPYC).", "searches for saddles and their ends with a learned potential, and not DFT, 3 runs (149 atoms): 37 to 174 s each on one shared H100.", "turning groups about their bonds, with no energies: 5 s on 4 vCPUs (Intel Xeon).", "r²SCAN+rVV10 search for saddles and their ends in our DFT code, with the learned potential PET-MAD choosing the steps (149 atoms): 4,190 s on 16 vCPUs (AMD EPYC).", "r²SCAN+rVV10 relaxation of a molecule in our DFT code, with the learned potential PET-MAD choosing the steps, 2 runs (13 atoms): 23 to 34 s each on 8 vCPUs (AMD EPYC).", "r²SCAN+rVV10 single point of a molecule in our DFT code, with a search for lower electronic states, 2 runs (13 atoms): 31 to 81 s each on 8 vCPUs (AMD EPYC, Intel Xeon).", "rev-vdW-DF2 single point in our DFT code, with a search for lower electronic states, 2 runs (136 to 149 atoms): 108 to 118 s each on 16 vCPUs (AMD EPYC).", "RPBE single point in our DFT code, with a search for lower electronic states, 2 runs (136 to 149 atoms): 70 to 86 s each on 16 vCPUs (AMD EPYC).", "HSE06-D3(BJ) single point in our DFT code, with a search for lower electronic states, 2 runs (136 to 149 atoms): 21 to 28 s each on one H200.", "ωB97M-V single point in our DFT code, with a search for lower electronic states, 2 runs (136 to 149 atoms): 49 to 50 s each on one H200.", "rev-vdW-DF2 single point of a molecule in our DFT code, with a search for lower electronic states (13 atoms): 39 s on 8 vCPUs (AMD EPYC).", "RPBE single point of a molecule in our DFT code, with a search for lower electronic states (13 atoms): 20 s on 8 vCPUs (AMD EPYC).", "HSE06-D3(BJ) single point of a molecule in our DFT code, with a search for lower electronic states (13 atoms): 33 s on 8 vCPUs (AMD EPYC).", "ωB97M-V single point of a molecule in our DFT code, with a search for lower electronic states (13 atoms): 85 s on 8 vCPUs (AMD EPYC).", "rev-vdW-DF2 single points on 3 structures in our DFT code, with a search for lower electronic states (149 atoms): 237 s on 16 vCPUs (AMD EPYC).", "RPBE single points on 3 structures in our DFT code, with a search for lower electronic states (149 atoms): 236 s on 16 vCPUs (AMD EPYC).", "HSE06-D3(BJ) single points on 3 structures in our DFT code, with a search for lower electronic states (149 atoms): 60 s on one H200.", "ωB97M-V single points on 3 structures in our DFT code, with a search for lower electronic states (149 atoms): 148 s on one H200.", "r²SCAN+rVV10 force constants by finite differences in our DFT code, 4 runs (136 to 149 atoms): 580 to 1,786 s each on 16 vCPUs (AMD EPYC).", "r²SCAN+rVV10 force constants by finite differences in our DFT code (13 atoms): 392 s on 8 vCPUs (AMD EPYC)."]}